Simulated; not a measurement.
{"series": "Knocking Au, kicked with any ligands of its own, off Au, along the normal", "what_changes": "the face and its ending, and with them the slab", "about": "These values are gathered from the members' own records, and the series may have further members that aren't given here. A pair of members is compared in the methods that have both. The methods disagree on it if two put it in opposite orders, each by more than any stated margin, and it's otherwise too close to tell if one is within that margin. Signs are counted likewise. A percentage is null where the mean size is within the margin. Agreement between methods doesn't show that they're right.", "quantities": [{"quantity": "the least kick that takes it off, in eV", "methods_and_checks": ["Molecular dynamics in r²SCAN in VASP, on few k-points, with each threshold found to within 3%. Where surfaces are compared, each has one site, chosen for its few bonds to the host, and beside a foreign atom if any is. It needn't be the easiest site. A group's atoms all get the same velocity, and the threshold for a recoil of just one of them could be quite different. A sample was searched again in other functionals. Three thresholds in r²SCAN were checked against electron-beam damage. A threshold's largest part is the energy to free an atom, which was checked by 24 elements' cohesive energies, without zero-point or spin–orbit terms. In r²SCAN those are a mean of 0.36 eV (6%) off, and the differences between elements 0.51 eV (25%), of which 94% have the right sign. The three thresholds meet the marks that were set beforehand, but those differences miss theirs, of 20%, so a comparison between elemental solids is rough."], "members": [{"member": "bare Au(100): Au from atom 64, with 8 bonds to Au", "r²SCAN": 4.34}, {"member": "bare Au(111): Au from atom 48, with 9 bonds to Au", "r²SCAN": 4.4}]}, {"quantity": "the frozen removal energy, in eV", "methods_and_checks": ["In VASP, on few k-points. The energy to take the kicked atoms far away with every atom frozen, theirs and the slab's, as single points on the r²SCAN structure. The slab and the free atoms are each neutral, and each the lowest that a few starting spins led to. The other methods start from r²SCAN's electronic states, and only rVV10 has long-range dispersion. Nothing relaxes, so it's more than a desorption energy. It can't be measured."], "members": [{"member": "bare Au(100): Au from atom 64, with 8 bonds to Au", "r²SCAN": 3.95, "r²SCAN+rVV10": 4.35, "PBEsol": 4.4, "RPBE": 2.74}, {"member": "bare Au(111): Au from atom 48, with 9 bonds to Au", "r²SCAN": 4.15, "r²SCAN+rVV10": 4.55, "PBEsol": 4.6, "RPBE": 2.88}], "agreement": {"margin": 0.1, "all methods": {"on_each_member's_sign": {"agree": 2, "disagree": 0}, "on_each_pair's_order": {"agree": 1, "disagree": 0}}, "r²SCAN+rVV10 against r²SCAN": {"on_each_member's_sign": {"agree": 2, "disagree": 0}, "on_each_pair's_order": {"agree": 1, "disagree": 0}, "mean_difference": 0.4, "mean_absolute_difference_as_percent_of_the_mean_size": 9.9, "mean_absolute_difference_in_changes_between_members_as_percent_of_their_mean_size": 0.0}, "PBEsol against r²SCAN": {"on_each_member's_sign": {"agree": 2, "disagree": 0}, "on_each_pair's_order": {"agree": 1, "disagree": 0}, "mean_difference": 0.45, "mean_absolute_difference_as_percent_of_the_mean_size": 11.1, "mean_absolute_difference_in_changes_between_members_as_percent_of_their_mean_size": 0.0}, "RPBE against r²SCAN": {"on_each_member's_sign": {"agree": 2, "disagree": 0}, "on_each_pair's_order": {"agree": 1, "disagree": 0}, "mean_difference": -1.24, "mean_absolute_difference_as_percent_of_the_mean_size": 30.6, "mean_absolute_difference_in_changes_between_members_as_percent_of_their_mean_size": 30.0}}}]}